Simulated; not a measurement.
{"formula": "UNi5", "space_group": "F-43m", "property": "plasma frequency and Fermi velocity", "method": {"name": "r²SCAN", "program": "The DFT code and BoltzTraP2 26.3.1", "known_error": "In our tests on 28 metals, its plasma frequencies missed the measured ones by 13% in the median and were mostly too high, most of all in the magnets Fe and FeSn, at 1.7 and 2.6 times the measured."}, "notes": ["BoltzTraP2 interpolated the bands from 104 irreducible k-points. The sums over the Fermi surface are at 300 K, without spin–orbit coupling. The plasma frequency is Drude's, unscreened. All electrons are taken to have one mean free path λ, which isn't calculated. Correlations that make electrons heavier are left out.", "In reality an actinide's 5f bands are much changed by spin–orbit coupling and by correlation, which are left out, so these figures are only a rough guide wherever those bands reach the Fermi level.", "These are the figures of the magnetic order that is given, and can change much with that order.", "The remaining notes are on the crystal's structure and ground state.", "A real form can lie above another if it is made at high pressure or temperature. DFT can also misrank two forms, as r²SCAN puts rutile above anatase, and hcp Co above bcc.", "A partly filled 5f shell has several states in r²SCAN, and a calculation can end in one that is up to 0.1 eV per atom above the lowest, with another gap and another ranking of the magnetic orders. In our tests, r²SCAN's volumes for metals with moments on uranium ran from 4% too small to 7% too large.", "DFT can miss strong correlation in the 5f bands of uranium, so the real states at the Fermi level may be quite different.", "r²SCAN can give a metal moments that are too large, or that the real one lacks, and can choose the wrong order."], "caution": "The crystal's structure or ground state is in some doubt; see the notes after the results.", "values": {"plasma_frequency_eV": 1.83, "rms_fermi_velocity_1e5_m_per_s": 1.53, "resistivity_times_mean_free_path_1e-16_ohm_m2": 27.0, "spin_polarisation_of_current_percent": -13}, "structure": {"cell": {"a": 6.705}, "sites": [["U", "4a", 0, 0, 0], ["Ni", "4c", 0.25, 0.25, 0.25], ["Ni", "16e", 0.6241, 0.6241, 0.6241]], "relaxed_in": "r²SCAN", "starting_structure": "a calculated one from the Materials Project"}, "ground_state": {"method": "r²SCAN", "program": "dft", "energy_above_hull_meV_per_atom": 6, "magnetic_order": "ferrimagnetic"}, "notes_on_the_results": {"notes": ["The mean plasma frequency is 1.21 eV for the majority spin and 1.38 eV for the minority spin, which add in squares. In these sums the two spins have 0.10 and 0.59 states per eV and atom, with root-mean-square velocities of 2.68 and 1.25 × 10⁵ m/s. With one relaxation time, the current's spin polarisation is 13%, in favour of the minority spin.", "The remaining notes are on the crystal's structure and ground state.", "The crystal lies 6 meV per atom above another structure of this formula, one built by analogy with a form of NpNi₅, in space group P6/mmm.", "The ground state's moments on uranium are the spins alone, without the orbital moments that spin–orbit coupling brings. The real moments on uranium, and their order, may be quite different, and in many such metals they vanish.", "Spin–orbit coupling takes the ground state's largest spin moment from 0.75 to 0.46 μB."]}, "run_times": {"this_property": ["r²SCAN single point with band energies, 2 runs (6 atoms, 11×11×11 k-mesh, spin-polarised): 85 s (bands at 104 k-points) and 1.7 min (bands at 45 k-points) on 4 vCPUs (AMD EPYC).", "r²SCAN single point with band energies (6 atoms, 11×11×11 k-mesh, bands at 320 k-points, spin-polarised): 39 s on 16 vCPUs (AMD EPYC).", "BoltzTraP2, band interpolation and Boltzmann transport, 2 runs (6 atoms, 14 bands): 6 s (45 irreducible k-points) and 7 s (104 irreducible k-points) on 4 vCPUs (AMD EPYC).", "Together these used 24 vCPU-minutes."]}}